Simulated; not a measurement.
{"material": "Pt₂Sn₃ on CdZnTe₂(110)", "family": "metallic compounds on III–V and II–VI semiconductors", "design": {"semiconductor": "CdZnTe2", "face": "(110)", "contact": "Pt2Sn3"}, "name": "Pt₂Sn₃ on CdZnTe₂(110)", "semiconductor": "CdZnTe2", "semiconductor_face": "(110)", "contact": "Pt2Sn3", "contact_structure": "relaxed from COD 1522860", "contact_space_group": "P6_3/mmc", "spin": "none, so any magnetic order is left out", "terminating_element": null, "segregated_element": null, "method": "Periodic cells of alternating semiconductor and contact, each with two interfaces and its own orientation of the contact, which takes the strain. The learned potential PET-MAD chose each cell's endings and arrangement. Our DFT code then relaxed all but the semiconductor's middle in r²SCAN (PAW, 480 eV). A barrier joins r²SCAN's Fermi level to the bulk's HSE06 band edges through the electrostatic potential in that middle, with spin–orbit coupling in the valence edge. It and the interface energy are means of the cell's two interfaces. The interface energy is against the bulk semiconductor and the strained contact, whose strain energy is the learned potential's, at the chemical potentials given, which are in the middle of any range that is left free, and against the pure element for any added atoms. That with no reservoir has each cell at the potentials that favour it least, of those that the two crystals allow with the difference between the two mixed elements held as given. A relaxation has settled once its forces are under 0.12 eV/Å and the next step promises under 0.03 eV, or once they are under 0.35 eV/Å and two steps have gained under 0.03 eV.", "check_against_measurements": {"summary": "This method failed its comparison with measurements on such contacts. Against 47 published barriers of cleanly laid contacts on III–V crystals, nearly all pure metals and two on an antimony-covered face, it was 0.30 eV off (root mean square), and 0.19 eV too low on average. The difference between two contacts on one crystal was 0.22 eV off, which is worse than the 0.17 eV of predicting none, though the difference between two semiconductors under one metal did beat that. These compounds, the ordered alloys and interface energies are unchecked. So these values are this method's, and aren't known to be a real contact's.", "properties": {}}, "notes": ["with one cell, the barrier is that of the arrangement found, and another search could give a different one", "every interface is clean and at 0 K; the search lets the outer 3 to 4 Å of each crystal mix, which for a reactive metal can take up most or all of the contact, as that may be only 11 Å thick", "the search is short and can miss the lowest arrangement, and the barriers have no image lowering or band bending", "the k-mesh is shifted to leave out the zone's centre, so states at a band's very edge aren't sampled; a negative barrier means that the Fermi level lies in the band, and its size is rough", "VASP supplied the band edges' small steps from the k-mesh to the true extrema, and the spin–orbit shift", "the two mixed elements' chemical potentials differ as the energies of formation of CdTe and ZnTe do, or as nearly as the contact allows", "CdZnTe₂ is an ordered crystal, which stands for the alloy with equal parts", "a parent compound's calculated gap is 0.2 to 0.4 eV too narrow, so this crystal's is probably narrower than the real alloy's", "the comparison with measurements above has no II–VI crystal; in a separate one, electron barriers on ZnS, ZnTe and CdTe were nearly 0.4 eV too low"], "electron_barrier_eV": 0.77, "hole_barrier_eV": 0.7, "hse06_band_gap_eV": 1.48, "interface_energy_J_per_m2": 0.82, "interface_energy_with_no_reservoir_J_per_m2": 1.06, "values_are": "means over the cells", "cells_without_a_result": 0, "barrier_standard_error_eV": 0.14, "barrier_standard_error_is": "from the 0.14 eV by which such a contact's cells usually scatter", "chemical_potentials_against_the_elements_eV": {"Cd": -0.56, "Zn": -0.56, "Te": -0.56, "Pt": -0.73, "Sn": -0.49}, "cells": [{"contact_face": "(0001)", "contact_strains_percent": [5.3, -6.5], "area_angstrom2": 114.0, "formula": "Cd28Pt28Sn49Te52Zn24", "electron_barrier_eV": 0.77, "hole_barrier_eV": 0.7, "interface_energy_J_per_m2": 0.82, "k_mesh": [4, 2, 1], "largest_force_eV_per_angstrom": 0.053, "relaxation_settled": true, "thickest_mixed_layer_angstrom": 0.0, "contact_atoms": 77, "contact_atoms_over_3.6_angstrom_from_the_semiconductors": 61, "structure_from_the_learned_potential": {"lattice_angstrom": [[4.468, 6.376, 0.0], [-13.403, 6.376, 0.0], [-3.206, 2.673, 44.8]], "species": ["Sn", "Sn", "Sn", "Sn", "Sn", "Sn", "Sn", "Pt", "Pt", "Pt", "Pt", "Pt", "Pt", "Pt", "Sn", "Sn", "Sn", "Sn", "Sn", "Sn", "Sn", "Cd", "Cd", "Cd", "Te", "Te", "Cd", "Te", "Te", "Te", "Zn", "Te", "Te", "Zn", "Te", "Zn", "Zn", "Cd", "Te", "Cd", "Cd", "Te", "Te", "Cd", "Te", "Zn", "Te", "Zn", "Te", "Zn", "Te", "Zn", "Te", "Te", "Cd", "Te", "Cd", "Te", "Cd", "Te", "Cd", "Zn", "Te", "Zn", "Te", "Zn", "Te", "Zn", "Te", "Te", "Cd", "Te", "Cd", "Te", "Cd", "Te", "Cd", "Zn", "Te", "Zn", "Te", "Zn", "Te", "Zn", "Te", "Te", "Cd", "Te", "Cd", "Te", "Cd", "Te", "Cd", "Zn", "Te", "Zn", "Te", "Zn", "Te", "Zn", "Te", "Te", "Cd", "Te", "Cd", "Te", "Cd", "Te", "Cd", "Zn", "Zn", "Zn", "Te", "Te", "Zn", "Te", "Te", "Te", "Te", "Te", "Cd", "Te", "Cd", "Cd", "Cd", "Sn", "Sn", "Sn", "Sn", "Sn", "Sn", "Sn", "Pt", "Pt", "Pt", "Pt", "Pt", "Pt", "Pt", "Sn", "Sn", "Sn", "Sn", "Sn", "Sn", "Sn", "Sn", "Sn", "Sn", "Sn", "Sn", "Sn", "Sn", "Pt", "Pt", "Pt", "Pt", "Pt", "Pt", "Pt", "Sn", "Sn", "Sn", "Sn", "Sn", "Sn", "Sn", "Pt", "Pt", "Pt", "Pt", "Pt", "Pt", "Pt", "Sn", "Sn", "Sn", "Sn", "Sn", "Sn", "Sn"], "cartesian_positions_angstrom": [[-11.08, 8.438, -19.352], [-7.871, 5.728, -19.36], [-7.217, 10.224, -19.364], [-4.064, 7.509, -19.292], [-0.91, 4.583, -19.167], [2.946, 6.711, -19.19], [-4.58, 2.886, -19.144], [-4.762, 9.96, -18.458], [-5.462, 5.386, -18.376], [1.594, 4.478, -18.346], [-12.427, 6.281, -18.375], [-1.619, 7.09, -18.29], [-8.62, 8.13, -18.352], [-2.236, 2.594, -17.777], [-9.377, 10.6, -17.228], [-2.415, 9.565, -17.209], [-9.991, 5.985, -17.201], [-6.232, 7.828, -17.096], [-3.168, 5.184, -17.032], [0.683, 6.673, -16.936], [0.393, 2.236, -16.93], [-2.131, 2.916, -14.983], [-6.534, 9.246, -14.586], [1.882, 3.062, -14.537], [-0.08, 5.114, -14.436], [-9.08, 4.996, -14.433], [-6.654, 3.464, -14.429], [-8.984, 10.782, -14.325], [-4.227, 4.858, -14.228], [-2.148, 1.488, -12.482], [-8.998, 12.615, -12.283], [-2.213, 7.989, -12.285], [-11.289, 7.748, -12.284], [0.023, 6.518, -12.227], [-6.675, 7.731, -12.223], [-8.998, 6.388, -12.191], [-4.354, 6.429, -12.108], [-2.16, 3.166, -10.166], [0.006, 4.98, -10.059], [2.156, 3.151, -10.076], [-6.715, 9.539, -10.048], [-8.985, 11.215, -10.029], [-8.97, 4.911, -9.995], [-6.685, 3.264, -10.001], [-4.394, 4.896, -9.965], [-8.955, 6.394, -7.787], [-6.702, 7.827, -7.808], [-4.446, 6.394, -7.776], [-2.221, 7.856, -7.819], [-13.427, 6.36, -7.818], [-11.202, 7.834, -7.821], [0.017, 6.396, -7.798], [-2.221, 1.493, -7.869], [-8.936, 4.912, -5.585], [-6.702, 9.564, -5.585], [-4.468, 4.912, -5.585], [-6.702, 3.188, -5.585], [-8.936, 11.288, -5.585], [2.234, 3.188, -5.585], [0.0, 4.912, -5.585], [-2.234, 3.188, -5.585], [-8.936, 6.376, -3.351], [-6.702, 7.841, -3.351], [-4.468, 6.376, -3.351], [-2.234, 7.841, -3.351], [-13.403, 6.376, -3.351], [-11.169, 7.841, -3.351], [0.0, 6.376, -3.351], [-2.234, 1.464, -3.351], [-8.936, 4.912, -1.117], [-6.702, 9.564, -1.117], [-4.468, 4.912, -1.117], [-6.702, 3.188, -1.117], [-8.936, 11.288, -1.117], [2.234, 3.188, -1.117], [0.0, 4.912, -1.117], [-2.234, 3.188, -1.117], [-8.936, 6.376, 1.117], [-6.702, 7.841, 1.117], [-4.468, 6.376, 1.117], [-2.234, 7.841, 1.117], [-13.403, 6.376, 1.117], [-11.169, 7.841, 1.117], [0.0, 6.376, 1.117], [-2.234, 1.464, 1.117], [-8.936, 4.912, 3.351], [-6.702, 9.564, 3.351], [-4.468, 4.912, 3.351], [-6.702, 3.188, 3.351], [-8.936, 11.288, 3.351], [2.234, 3.188, 3.351], [0.0, 4.912, 3.351], [-2.234, 3.188, 3.351], [-8.936, 6.376, 5.585], [-6.702, 7.841, 5.585], [-4.468, 6.376, 5.585], [-2.234, 7.841, 5.585], [-13.403, 6.376, 5.585], [-11.169, 7.841, 5.585], [0.0, 6.376, 5.585], [-2.234, 1.464, 5.585], [-8.964, 4.896, 7.783], [-6.722, 9.54, 7.834], [-4.39, 4.866, 7.75], [-6.685, 3.238, 7.775], [-8.985, 11.221, 7.79], [2.164, 3.147, 7.848], [-0.0, 4.958, 7.832], [-2.155, 3.124, 7.897], [-4.35, 6.412, 9.884], [0.025, 6.509, 9.994], [-8.994, 6.387, 9.969], [-6.668, 7.718, 9.995], [-11.287, 7.738, 10.051], [4.407, 6.227, 10.056], [-2.212, 7.972, 10.061], [-2.146, 1.481, 10.243], [-4.227, 4.848, 12.004], [-8.97, 10.747, 12.075], [-9.08, 4.969, 12.195], [-6.647, 3.449, 12.203], [-0.069, 5.109, 12.205], [1.886, 3.053, 12.304], [-6.518, 9.207, 12.372], [-2.119, 2.926, 12.743], [0.38, 2.193, 14.678], [0.67, 6.666, 14.714], [-3.182, 5.172, 14.813], [-6.213, 7.802, 14.882], [-9.967, 5.94, 14.972], [-9.373, 10.558, 14.979], [-2.41, 9.556, 14.983], [-2.244, 2.57, 15.539], [-8.61, 8.095, 16.122], [-1.622, 7.077, 16.078], [1.587, 4.442, 16.079], [-12.422, 6.242, 16.117], [-5.459, 5.374, 16.183], [-4.746, 9.939, 16.253], [-4.587, 2.874, 16.933], [2.946, 6.673, 16.928], [-0.915, 4.56, 16.919], [-4.057, 7.497, 17.104], [-7.211, 10.191, 17.131], [-7.868, 5.711, 17.173], [-11.079, 8.404, 17.085], [-12.44, 6.272, 18.915], [-8.612, 8.114, 18.992], [-2.236, 2.592, 18.923], [1.599, 4.469, 18.859], [-5.397, 5.311, 18.962], [-1.563, 7.099, 18.85], [-4.735, 9.927, 19.032], [-11.094, 8.426, 19.867], [-7.217, 10.252, 19.923], [-0.857, 4.692, 19.824], [2.968, 6.567, 19.814], [-4.005, 7.461, 19.898], [-4.707, 2.856, 19.808], [-7.827, 5.714, 19.987], [-0.054, 2.315, 21.279], [-9.626, 10.518, 21.263], [-3.229, 5.035, 21.258], [0.572, 6.849, 21.25], [-6.4, 7.785, 21.31], [-2.592, 9.556, 21.309], [-10.243, 5.943, 21.317], [-11.051, 8.376, 22.668], [-7.239, 10.128, 22.73], [-0.868, 4.758, 22.654], [2.981, 6.553, 22.626], [-4.046, 7.404, 22.735], [-4.663, 2.911, 22.65], [-7.916, 5.524, 22.81], [-12.426, 6.222, 23.569], [-8.6, 7.982, 23.648], [-2.234, 2.595, 23.625], [1.592, 4.434, 23.591], [-5.42, 5.288, 23.613], [-1.575, 7.192, 23.669], [-4.778, 9.784, 23.741]]}, "structure_relaxed_in_r2scan": {"lattice_angstrom": [[4.468, 6.376, 0.0], [-13.403, 6.376, 0.0], [-3.221, 2.685, 44.858]], "species": ["Sn", "Sn", "Sn", "Sn", "Sn", "Sn", "Sn", "Pt", "Pt", "Pt", "Pt", "Pt", "Pt", "Pt", "Sn", "Sn", "Sn", "Sn", "Sn", "Sn", "Sn", "Cd", "Cd", "Cd", "Te", "Te", "Cd", "Te", "Te", "Te", "Zn", "Te", "Te", "Zn", "Te", "Zn", "Zn", "Cd", "Te", "Cd", "Cd", "Te", "Te", "Cd", "Te", "Zn", "Te", "Zn", "Te", "Zn", "Te", "Zn", "Te", "Te", "Cd", "Te", "Cd", "Te", "Cd", "Te", "Cd", "Zn", "Te", "Zn", "Te", "Zn", "Te", "Zn", "Te", "Te", "Cd", "Te", "Cd", "Te", "Cd", "Te", "Cd", "Zn", "Te", "Zn", "Te", "Zn", "Te", "Zn", "Te", "Te", "Cd", "Te", "Cd", "Te", "Cd", "Te", "Cd", "Zn", "Te", "Zn", "Te", "Zn", "Te", "Zn", "Te", "Te", "Cd", "Te", "Cd", "Te", "Cd", "Te", "Cd", "Zn", "Zn", "Zn", "Te", "Te", "Zn", "Te", "Te", "Te", "Te", "Te", "Cd", "Te", "Cd", "Cd", "Cd", "Sn", "Sn", "Sn", "Sn", "Sn", "Sn", "Sn", "Pt", "Pt", "Pt", "Pt", "Pt", "Pt", "Pt", "Sn", "Sn", "Sn", "Sn", "Sn", "Sn", "Sn", "Sn", "Sn", "Sn", "Sn", "Sn", "Sn", "Sn", "Pt", "Pt", "Pt", "Pt", "Pt", "Pt", "Pt", "Sn", "Sn", "Sn", "Sn", "Sn", "Sn", "Sn", "Pt", "Pt", "Pt", "Pt", "Pt", "Pt", "Pt", "Sn", "Sn", "Sn", "Sn", "Sn", "Sn", "Sn"], "cartesian_positions_angstrom": [[-11.088, 8.418, -19.413], [-7.892, 5.692, -19.381], [-7.233, 10.206, -19.405], [-4.075, 7.484, -19.328], [-0.904, 4.586, -19.187], [2.961, 6.678, -19.214], [-4.597, 2.889, -19.168], [-4.786, 9.91, -18.455], [-5.479, 5.369, -18.387], [1.606, 4.447, -18.374], [-12.415, 6.261, -18.404], [-1.619, 7.088, -18.312], [-8.639, 8.11, -18.373], [-2.237, 2.583, -17.808], [-9.374, 10.565, -17.21], [-2.45, 9.544, -17.186], [-9.984, 5.951, -17.183], [-6.268, 7.795, -17.069], [-3.193, 5.198, -17.03], [0.683, 6.629, -16.945], [0.414, 2.203, -16.954], [-2.116, 2.928, -15.022], [-6.502, 9.226, -14.592], [1.845, 3.041, -14.538], [-0.082, 5.137, -14.423], [-9.096, 5.03, -14.411], [-6.647, 3.507, -14.429], [-8.991, 10.752, -14.329], [-4.192, 4.868, -14.215], [-2.132, 1.497, -12.499], [-8.998, 12.602, -12.291], [-2.206, 8.025, -12.291], [-11.295, 7.753, -12.276], [0.028, 6.548, -12.227], [-6.662, 7.738, -12.211], [-8.996, 6.41, -12.178], [-4.338, 6.449, -12.098], [-2.152, 3.174, -10.192], [0.012, 4.995, -10.066], [2.151, 3.156, -10.082], [-6.709, 9.547, -10.054], [-8.984, 11.213, -10.03], [-8.968, 4.923, -9.989], [-6.684, 3.28, -10.008], [-4.384, 4.904, -9.963], [-8.954, 6.401, -7.785], [-6.699, 7.835, -7.808], [-4.442, 6.4, -7.776], [-2.217, 7.868, -7.819], [-13.428, 6.362, -7.822], [-11.202, 7.841, -7.82], [0.019, 6.4, -7.802], [-2.218, 1.502, -7.879], [-8.936, 4.912, -5.585], [-6.702, 9.564, -5.585], [-4.468, 4.912, -5.585], [-6.702, 3.188, -5.585], [-8.936, 11.288, -5.585], [2.234, 3.188, -5.585], [0.0, 4.912, -5.585], [-2.234, 3.188, -5.585], [-8.936, 6.376, -3.351], [-6.702, 7.841, -3.351], [-4.468, 6.376, -3.351], [-2.234, 7.841, -3.351], [-13.403, 6.376, -3.351], [-11.169, 7.841, -3.351], [0.0, 6.376, -3.351], [-2.234, 1.464, -3.351], [-8.936, 4.912, -1.117], [-6.702, 9.564, -1.117], [-4.468, 4.912, -1.117], [-6.702, 3.188, -1.117], [-8.936, 11.288, -1.117], [2.234, 3.188, -1.117], [0.0, 4.912, -1.117], [-2.234, 3.188, -1.117], [-8.936, 6.376, 1.117], [-6.702, 7.841, 1.117], [-4.468, 6.376, 1.117], [-2.234, 7.841, 1.117], [-13.403, 6.376, 1.117], [-11.169, 7.841, 1.117], [0.0, 6.376, 1.117], [-2.234, 1.464, 1.117], [-8.936, 4.912, 3.351], [-6.702, 9.564, 3.351], [-4.468, 4.912, 3.351], [-6.702, 3.188, 3.351], [-8.936, 11.288, 3.351], [2.234, 3.188, 3.351], [0.0, 4.912, 3.351], [-2.234, 3.188, 3.351], [-8.936, 6.376, 5.585], [-6.702, 7.841, 5.585], [-4.468, 6.376, 5.585], [-2.234, 7.841, 5.585], [-13.403, 6.376, 5.585], [-11.169, 7.841, 5.585], [0.0, 6.376, 5.585], [-2.234, 1.464, 5.585], [-8.964, 4.902, 7.772], [-6.721, 9.55, 7.83], [-4.383, 4.869, 7.742], [-6.686, 3.251, 7.768], [-8.985, 11.221, 7.788], [2.161, 3.15, 7.848], [0.004, 4.968, 7.833], [-2.15, 3.124, 7.907], [-4.337, 6.435, 9.861], [0.027, 6.535, 9.986], [-8.995, 6.403, 9.95], [-6.661, 7.722, 9.967], [-11.295, 7.743, 10.039], [4.404, 6.216, 10.057], [-2.207, 8.008, 10.056], [-2.134, 1.486, 10.249], [-4.195, 4.856, 11.974], [-8.986, 10.726, 12.071], [-9.098, 5.001, 12.169], [-6.641, 3.492, 12.19], [-0.09, 5.133, 12.186], [1.839, 3.038, 12.295], [-6.499, 9.19, 12.356], [-2.119, 2.924, 12.778], [0.394, 2.164, 14.691], [0.672, 6.622, 14.709], [-3.213, 5.188, 14.789], [-6.263, 7.776, 14.83], [-9.973, 5.911, 14.928], [-9.373, 10.536, 14.954], [-2.456, 9.539, 14.946], [-2.254, 2.556, 15.569], [-8.641, 8.076, 16.122], [-1.634, 7.08, 16.069], [1.601, 4.417, 16.099], [-12.415, 6.226, 16.128], [-5.482, 5.368, 16.165], [-4.777, 9.898, 16.221], [-4.622, 2.885, 16.93], [2.957, 6.646, 16.949], [-0.91, 4.576, 16.911], [-4.084, 7.481, 17.121], [-7.226, 10.174, 17.141], [-7.893, 5.674, 17.166], [-11.095, 8.389, 17.127], [-12.418, 6.241, 18.94], [-8.594, 8.084, 18.953], [-2.228, 2.608, 18.852], [1.605, 4.485, 18.876], [-5.406, 5.324, 18.957], [-1.553, 7.097, 18.83], [-4.735, 9.918, 19.0], [-11.058, 8.443, 19.884], [-7.2, 10.195, 19.946], [-0.856, 4.694, 19.846], [2.983, 6.606, 19.821], [-3.982, 7.49, 19.927], [-4.691, 2.86, 19.806], [-7.844, 5.707, 20.008], [-0.06, 2.301, 21.276], [-9.621, 10.495, 21.274], [-3.231, 5.027, 21.274], [0.572, 6.845, 21.252], [-6.404, 7.754, 21.345], [-2.594, 9.56, 21.317], [-10.253, 5.928, 21.343], [-11.077, 8.357, 22.677], [-7.208, 10.151, 22.741], [-0.837, 4.793, 22.665], [2.988, 6.512, 22.624], [-4.033, 7.384, 22.755], [-4.648, 2.923, 22.642], [-7.873, 5.553, 22.829], [-12.431, 6.213, 23.635], [-8.614, 8.002, 23.686], [-2.221, 2.578, 23.635], [1.601, 4.409, 23.654], [-5.398, 5.274, 23.71], [-1.565, 7.214, 23.702], [-4.749, 9.786, 23.774]]}}], "notes_on_the_results": {"notes": ["the search could add or remove atoms at the chemical potentials given, as if from a reservoir, and the interface energy includes what that gained; had the two crystals been their only source, with pure elements left over or the alloy's proportions shifted, the same cells would give 1.06 J/m², or less if those elements reacted in turn"]}, "run_times": ["structure search with the learned potential PET-MAD (181 atoms): 784 s on 16 vCPUs (Intel Xeon).", "r²SCAN relaxation in our DFT code (181 atoms): 174 s on 60 vCPUs (AMD EPYC).", "r²SCAN single point in our DFT code (181 atoms): 709 s on 60 vCPUs (AMD EPYC)."]}